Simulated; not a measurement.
{"formula": "WCoP8", "space_group": "P-31c", "property": "relaxed structure and formation energy", "method": {"name": "r²SCAN", "program": "dft", "known_error": "On compounds other than oxides and halides in our tests, it missed measured formation enthalpies by 0.06 eV per atom and volumes by 1.6% on average. Its competing phases and elements may have used any of our builds. Put on one zero, their energies agreed within 0.13 meV per atom in nine of ten, but about one magnetic run in fifty ended in another state."}, "notes": ["A learned potential took the relaxation's first steps, and DFT finished it. No distortion of lower symmetry was looked for, except any that an order of spins or orbitals brings, so the crystal may be unstable against one.", "The values with spin–orbit coupling rest on a further run, with no atom moved. All the others leave it out.", "The hull is built from a list of measured and predicted phases of these elements, in the same method. Most of those were relaxed by a learned potential and then loosely by DFT, which in a few left the potential's cell as it was.", "In our tests the cohesive energies of 22 transition metals missed by 0.4 eV per atom on average, and a compound carries its elements' errors in proportion.", "The states at the Fermi level are averaged over about 0.1 eV.", "A label such as P1 counts that element's sites, in the structure's order.", "The formation energy is relative to bcc W, ferromagnetic fcc Co (lower in r²SCAN than its usual form) and black P (measured enthalpies usually start from red P or else from white P, which lies higher).", "Our list of phases has no other structure of this formula, so none was compared.", "r²SCAN puts the magnetic metals Cr, Fe and Co too low in energy beside many of their compounds, so one that has been made can seem unstable, most of all where that element is among its competing phases. In our tests, the formation energies of CoSb, Co₂P, Zr₂Co, HfCo₂, FeGe, FeSi and Cr₃Si lay about 0.1 to 0.2 eV per atom above measured ones, but those of Pt's alloys with Cr or Fe (CrPt₃, FePt, FePt₃ and Fe₃Pt) lay about as far below."], "values": {"formation_energy_eV_per_atom": -0.3, "energy_above_hull_meV_per_atom": 52, "cohesive_energy_eV_per_atom": 4.28, "band_gap_eV": 0.0, "states_at_fermi_level_per_eV_per_atom": 0.35, "unenhanced_sommerfeld_coefficient_mJ_per_K2_per_mol_of_atoms": 0.82, "density_g_per_cm3": 5.62, "volume_Å3_per_atom": 14.48, "magnetic_order": "none", "formation_energy_with_spin_orbit_eV_per_atom": -0.293, "band_gap_with_spin_orbit_eV": 0.0, "states_at_fermi_level_with_spin_orbit_per_eV_per_atom": 0.35, "dimensions_of_bonding": 3, "is_polar": false, "nearest_neighbours_Å": {"P–P": 2.24, "Co–P": 2.25, "W–P": 2.5}, "neighbours": {"W": "8 P (2 at 2.50 and 6 at 2.55 Å) [WP₈ cube]", "Co": "6 P at 2.25 Å [CoP₆ octahedron]", "P1": "3 P at 2.24 Å and 1 W at 2.50 Å", "P2": "2 P at 2.24 Å, 1 Co at 2.25 Å and 1 W at 2.55 Å"}, "lowest_mixture_of_other_formulas": [{"formula": "WP4", "space_group": "C2/c", "share_of_atoms": 0.5, "formation_energy_eV_per_atom": -0.294, "structure_is_by_analogy": true}, {"formula": "CoP3", "space_group": "Im-3", "share_of_atoms": 0.4, "formation_energy_eV_per_atom": -0.511, "structure_is_from": "the Materials Project"}, {"formula": "P", "share_of_atoms": 0.1}], "energy_above_that_mixture_meV_per_atom": 52}, "structure": {"cell": {"a": 6.189, "c": 8.733}, "sites": [["W", "2c", "1/3", "2/3", 0.25], ["Co", "2b", 0, 0, 0], ["P", "4f", "1/3", "2/3", 0.5365], ["P", "12i", 0.044, 0.3154, 0.6502]], "relaxed_in": "r²SCAN", "before_relaxation": {"source": "a guess, made by putting other elements into another crystal's structure, and relaxing or resizing it with learned potentials", "space_group": "P-31c", "cell": {"a": 6.207, "c": 8.705}, "sites": [["W", "2c", "1/3", "2/3", 0.25], ["Co", "2b", 0, 0, 0], ["P", "4f", "1/3", "2/3", 0.5374], ["P", "12i", 0.045, 0.3156, 0.6511]]}}, "notes_on_the_results": {"notes": ["Through its 8 P, W shares corners with 6 Co. Through its 6 P, Co shares corners with 6 W.", "The relaxed crystal is itself among the listed phases, one built by analogy with a form of WNiP₈.", "No lower state came from starting with parallel or opposed spins."]}, "run_times": {"relaxation_and_ground_state": ["The learned potential PET-OMat, first guess at the structure, which DFT may not use (20 atoms): 12 s on 4 vCPUs (AMD EPYC).", "r²SCAN single point, 2 runs (20 atoms): 8 s (48 k-points, spin-polarised) and 10 s (144 k-points, light settings) on 4 vCPUs (AMD EPYC).", "r²SCAN single point, 7 runs: from 7 s (20 atoms, 144 k-points, spin-polarised, light settings) to 27 s (40 atoms, 72 k-points, spin-polarised, light settings) on 16 vCPUs (AMD EPYC), summing to 1.9 min.", "r²SCAN relaxation (20 atoms, 180 k-points, 5 steps): 10 s on 16 vCPUs (AMD EPYC).", "r²SCAN single point with band energies (20 atoms, 245 k-points, bands at 88 k-points): 15 s on 16 vCPUs (AMD EPYC).", "r²SCAN single point with density of states (20 atoms, 81 k-points, 648-point k-mesh for the density of states): 10 s on 16 vCPUs (AMD EPYC).", "r²SCAN+SOC single point with density of states (20 atoms, 81 k-points, 648-point k-mesh for the density of states): 36 s on 16 vCPUs (AMD EPYC).", "Together these used 51 vCPU-minutes."]}}